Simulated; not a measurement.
{"formula": "Zr2Mn5AlB2", "space_group": "P4/mbm", "property": "relaxed structure and formation energy", "method": {"name": "r²SCAN", "program": "dft", "known_error": "On magnetic metals in our tests, it missed measured formation enthalpies by 0.08 eV per atom and volumes by 2% on average. Its competing phases and elements may have used any of our builds. Put on one zero, their energies agreed within 0.13 meV per atom in nine of ten, but about one magnetic run in fifty ended in another state."}, "notes": ["A learned potential took the relaxation's first steps, and DFT finished it. No distortion of lower symmetry was looked for, except any that an order of spins or orbitals brings, so the crystal may be unstable against one.", "The hull is built from a list of measured and predicted phases of these elements, in the same method. Most of those were relaxed by a learned potential and then loosely by DFT, which in a few left the potential's cell as it was.", "In our tests the cohesive energies of 22 transition metals missed by 0.4 eV per atom on average, and a compound carries its elements' errors in proportion.", "The states at the Fermi level are averaged over about 0.1 eV.", "A label such as Mn1 counts that element's sites, in the structure's order.", "Our list of phases has no other structure of this formula, so none was compared.", "r²SCAN can give a metal moments that are too large, or that the real one lacks, and can choose the wrong order."], "structure": {"cell": {"a": 8.917, "c": 3.219}, "sites": [["Zr", "4g", 0.172, 0.672, 0], ["Mn", "2c", 0, 0.5, 0.5], ["Mn", "8j", 0.0686, 0.2225, 0.5], ["Al", "2a", 0, 0, 0], ["B", "4g", 0.3818, 0.8818, 0]], "relaxed_in": "r²SCAN", "before_relaxation": {"source": "a guess, made by putting other elements into a known structure and scaling its cell", "space_group": "P4/mbm", "cell": {"a": 8.897, "c": 3.156}, "sites": [["Zr", "4g", 0.1774, 0.6774, 0], ["Mn", "2c", 0, 0.5, 0.5], ["Mn", "8j", 0.0684, 0.2245, 0.5], ["Al", "2a", 0, 0, 0], ["B", "4g", 0.3809, 0.8809, 0]]}}, "values": {"formation_energy_eV_per_atom": -0.346, "energy_above_hull_meV_per_atom": 102, "cohesive_energy_eV_per_atom": 4.7, "band_gap_eV": 0.0, "states_at_fermi_level_per_eV_per_atom": 0.53, "unenhanced_sommerfeld_coefficient_mJ_per_K2_per_mol_of_atoms": 1.24, "density_g_per_cm3": 6.56, "volume_Å3_per_atom": 12.8, "magnetic_order": "ferromagnetic", "kind_of_order_is_decided_in_this_method": true, "net_moment_μB_per_formula_unit": 9.35, "dimensions_of_bonding": 3, "is_polar": false, "nearest_neighbours_Å": {"Mn–B": 2.19, "Mn–Al": 2.63, "Zr–B": 2.63}, "neighbours": {"Zr": "3 B (2 at 2.63 and 1 at 2.65 Å), 10 Mn (2 at 2.70, 4 at 2.84 and 4 at 2.85 Å), 2 Zr at 3.22 Å and 2 Al at 3.30 Å", "Mn1": "4 B at 2.19 Å, 4 Mn at 2.55 Å and 4 Zr at 2.70 Å", "Mn2": "2 B at 2.19 Å (95° apart), 4 Mn (1 at 2.55, 1 at 2.63 and 2 at 2.94 Å), 2 Al at 2.63 Å and 4 Zr (2 at 2.84 and 2 at 2.85 Å)", "Al": "8 Mn at 2.63 Å, 2 Al at 3.22 Å and 4 Zr at 3.30 Å", "B": "6 Mn at 2.19 Å and 3 Zr (2 at 2.63 and 1 at 2.65 Å)"}, "lowest_mixture_of_other_formulas": [{"formula": "Mn", "share_of_atoms": 0.4}, {"formula": "ZrB2", "space_group": "P6/mmm", "share_of_atoms": 0.3, "formation_energy_eV_per_atom": -1.063, "structure_is_from": "the Materials Project"}, {"formula": "ZrMnAl", "space_group": "Cmcm", "share_of_atoms": 0.3, "formation_energy_eV_per_atom": -0.431, "structure_is_from": "our own calculations"}], "energy_above_that_mixture_meV_per_atom": 102}, "notes_on_the_results": {"notes": ["The formation energy is relative to ω-Zr (lower in r²SCAN than its usual form), antiferromagnetic δ-Mn (lower in r²SCAN than its usual form), fcc Al and α-rhombohedral B."]}, "run_times": {"relaxation_and_ground_state": ["The learned potential PET-OMat, first guess at the structure, which DFT may not use (20 atoms): 14 s on 4 vCPUs (AMD EPYC).", "r²SCAN single point, 3 runs (20 atoms, spin-polarised): from 34 s (40 k-points) to 2.0 min (126 k-points, light settings) on 4 vCPUs, summing to 3.4 min.", "r²SCAN relaxation, 6 runs (spin-polarised): from 29 s (20 atoms, 144 k-points, 7 steps) to 1.9 min (40 atoms, 72 k-points, 6 steps) on 16 vCPUs, summing to 6.5 min.", "r²SCAN single point, 6 runs: from 13 s (20 atoms, 126 k-points, light settings) to 61 s (40 atoms, 16 k-points, spin-polarised) on 4 vCPUs, summing to 3.4 min.", "r²SCAN single point, 18 runs (spin-polarised): from 10 s (20 atoms, 108 k-points, light settings) to 2.5 min (80 atoms, 36 k-points, light settings) on 16 vCPUs, summing to 11 min.", "r²SCAN single point with band energies (20 atoms, 320 k-points, bands at 109 k-points, spin-polarised): 24 s on 16 vCPUs (AMD EPYC).", "Together these used 5.4 vCPU-hours."]}}